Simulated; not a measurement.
{"formula": "NiTc2O8", "space_group": "C2/m", "property": "relaxed structure and formation energy", "method": {"name": "r²SCAN+U+rVV10 (U = 2.4 eV on Ni)", "program": "dft", "known_error": "On oxides and halides with a U in our tests, it missed measured formation enthalpies by 0.03 eV per atom and volumes by 2% on average. Its competing phases and elements may have used any of our builds. Put on one zero, their energies agreed within 0.13 meV per atom in nine of ten, but about one magnetic run in fifty ended in another state."}, "notes": ["A learned potential took the relaxation's first steps, and DFT finished it. No distortion of lower symmetry was looked for, except any that an order of spins or orbitals brings, so the crystal may be unstable against one.", "The hull is built from a list of measured and predicted phases of these elements, in the same method. Most of those were relaxed by a learned potential and then loosely by DFT, which in a few left the potential's cell as it was.", "The energies of the metals with a U, and of O₂, F₂ and Cl₂, each have a shift that is fitted to measured formation enthalpies.", "The density takes Tc's mass number as 98.", "A label such as O1 counts that element's sites, in the structure's order.", "The formation energy is relative to Ni's fitted energy, hcp Tc and O₂'s fitted energy.", "Technetium has no stable isotope, so this crystal is radioactive.", "Its gap is called direct or indirect in the zone of the magnetic cell, which is twice as large as the crystal's primitive cell and folds its bands.", "In our tests on oxides of divalent Mn or Ni, the gap in r²SCAN with a U was mostly too narrow, by up to 1.8 eV.", "r²SCAN+U+rVV10 can choose the wrong magnetic order, or give one to a crystal that really has none."], "values": {"formation_energy_eV_per_atom": -1.343, "energy_above_hull_meV_per_atom": 142, "band_gap_eV": 2.97, "gap_is_direct": false, "least_direct_gap_eV": 3.0, "density_g_per_cm3": 3.91, "volume_Å3_per_atom": 14.77, "magnetic_order": "antiferromagnetic", "kind_of_order_is_decided_in_this_method": true, "net_moment_μB_per_formula_unit": 0.0, "dimensions_of_bonding": 1, "is_polar": false, "nearest_neighbours_Å": {"Tc–O": 1.67, "Ni–O": 1.96}, "neighbours": {"Ni": "6 O (2 at 1.96 and 4 at 2.15 Å) [NiO₆ octahedron, angles 78 to 102°]", "Tc": "4 O (1 at 1.67, 2 at 1.73 and 1 at 1.74 Å) [TcO₄ tetrahedron, angles 103 to 112°]", "O1": "1 Tc at 1.74 Å and 1 Ni at 1.96 Å (Tc–O–Ni 142°)", "O2": "1 Tc at 1.67 Å", "O3": "1 Tc at 1.73 Å and 1 Ni at 2.15 Å (Tc–O–Ni 90°)"}, "shortest_distances_of_other_pairs_Å": {"Ni–Tc": 2.76, "Tc–Tc": 3.88}, "lowest_mixture_of_other_formulas": [{"formula": "Tc2O7", "space_group": "Pbca", "share_of_atoms": 0.818, "formation_energy_eV_per_atom": -1.428, "structure_is_from": "the Materials Project"}, {"formula": "NiO", "space_group": "Fm-3m", "share_of_atoms": 0.182, "formation_energy_eV_per_atom": -1.23, "structure_is_from": "the Materials Project"}], "energy_above_that_mixture_meV_per_atom": 49}, "structure": {"cell": {"a": 8.415, "b": 7.835, "c": 4.968, "beta": 97.22}, "sites": [["Ni", "2a", 0, 0, 0], ["Tc", "4i", 0.2257, 0, 0.6426], ["O", "4i", 0.1806, 0, 0.2912], ["O", "4i", 0.4245, 0, 0.728], ["O", "8j", 0.1352, 0.1725, 0.7793]], "relaxed_in": "r²SCAN+U+rVV10 (U = 2.4 eV on Ni)", "before_relaxation": {"source": "a calculated one from the Alexandria database", "space_group": "C2/m", "cell": {"a": 8.782, "b": 9.063, "c": 5.131, "beta": 98.51}, "sites": [["Ni", "2a", 0, 0, 0], ["Tc", "4i", 0.222, 0, 0.6567], ["O", "4i", 0.1639, 0, 0.3122], ["O", "4i", 0.4184, 0, 0.7218], ["O", "8j", 0.1422, 0.1511, 0.8024]]}}, "notes_on_the_results": {"notes": ["Through its 6 O, Ni shares edges with 2 Tc, and corners with 2 Tc. Through its 4 O, Tc shares an edge with 1 Ni, and a corner with 1 Ni.", "The strongest bonds, judged by their lengths, form chains, and the shortest contact between those is O–O at 2.73 Å.", "The crystal lies 142 meV per atom above another structure of this formula, one built by analogy with a form of NiRe₂O₈, in space group P-3. That structure has a formation energy of −1.484 eV per atom and 14.9 Å³ per atom, and is listed with 11 atoms in its primitive cell. On its own mesh of k-points, that structure's gap is 3.4 eV in r²SCAN+U+rVV10 (a full calculation may find another magnetic order, and a gap that differs by about 1 eV).", "Occupations of the d shells' natural orbitals, out of 1 for each spin, with U = 2.4 eV on Ni: Ni, majority 1.00 × 3, 0.99, 0.98 and minority 0.99 × 3, 0.15, 0.14."]}, "run_times": {"relaxation_and_ground_state": ["The learned potential PET-OMat, first guess at the structure, which DFT may not use (11 atoms): 8 s on 4 vCPUs (Intel Xeon).", "r²SCAN+U+rVV10 single point, 7 runs: from 7 s (11 atoms, 36 k-points, light settings) to 26 s (22 atoms, 18 k-points, spin-polarised, light settings) on 4 vCPUs (Intel Xeon), summing to 98 s.", "r²SCAN+U+rVV10 single point, 9 runs (spin-polarised, light settings): from 4 s (11 atoms, 96 k-points) to 31 s (22 atoms, 48 k-points) on 16 vCPUs, summing to 1.9 min.", "r²SCAN+U+rVV10 relaxation, 7 runs (spin-polarised): from 6 s (11 atoms, 60 k-points, 2 steps) to 54 s (22 atoms, 24 k-points, 11 steps) on 16 vCPUs (Intel Xeon), summing to 2.8 min.", "r²SCAN+U+rVV10 single point with band energies, 3 runs (22 atoms, 128 k-points, spin-polarised): from 30 s (bands at 43 k-points) to 50 s (bands at 78 k-points) on 16 vCPUs (Intel Xeon), summing to 2.0 min.", "Together these used 1.9 vCPU-hours."]}}